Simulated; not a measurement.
{"step": "Si–O + HCl → Si–Cl + H–O", "site": "one of the stack's own Si–O bonds", "place": "0.5 Å into the amorphous SiO₂ from interface 1, the upper (001) face of Si₀.₇₅Ge₀.₂₅ under SiO₂", "stack": "HfO₂/SiO₂ on Si₀.₇₅Ge₀.₂₅(001)", "series": ["the reactions of one bond (at Si96–O107, one of the stack's own Si–O bonds) in a stack of HfO₂/SiO₂ on Si₀.₇₅Ge₀.₂₅(001), by the reagent"], "model": "The clean cell has 289 atoms and is 10.9 × 10.9 Å in the plane. It repeats 16 Å of Si₀.₇₅Ge₀.₂₅, 6 Å of amorphous SiO₂, 10 Å of amorphous HfO₂ and 6 Å of amorphous SiO₂, with no vacuum. The cell is a periodic stack of 16 Å of Si₀.₇₅Ge₀.₂₅(001), at Si's r²SCAN lattice in the plane, and 10 Å of amorphous HfO₂, of about 9.5 g/cm³, with 6 Å of amorphous SiO₂ between them on each side. The alloy is ordered, and its outermost plane on each face is all Si. The channel's two faces have 24 Si–O and 4 Si–H bonds, and 2 Si–Si between their own atoms. The film has just enough oxygen to close every shell. The learned potentials NEP89 and PET-MAD melted the film and cooled it over about 160 ps, with restraints that kept the faces' chosen bonds, the layers and a small dipole, and kept it from crystallising. It was chosen from several such quenches for a clean gap and a weak field in the channel, in r²SCAN, as HfO₂/SiO₂ on Si(001), whose elements were then changed. r²SCAN made and undid 12 defects in it, to let it settle, and relaxed its atoms and its period. A real interface has many local structures, and this is only one model.", "method": "Plane-wave PAW DFT in our DFT code, with waves that fade out about a cutoff of 510 eV and end at 561, the one k-point (¼, ¼, ¼) and 0.01 eV of Gaussian smearing. A model of springs sketched routes for this step, with its possible partners and the sides from which they meet. A learned potential followed those, and proposed 2 routes. The meta-GGA r²SCAN took a single point at each one's top, and relaxed the ends of each, with all atoms free in a fixed lattice. It ran a climbing-image nudged elastic band of five inner images on 2 of them, and the one with about the lowest top is given, with a preference for the named bonds and for low ends. The screened hybrid HSE06 then relaxed that route's ends and band again. The values in the double range-separated hybrid HISS are single points on HSE06's structures. The values in r²SCAN+rVV10 and the GGA RPBE are single points on r²SCAN's structures. The periodic images of each stage's fitted dipole are removed by this study's own model of layered dielectrics. Every functional's start, top and end were solved with a search for lower electronic states. This is one step at one site of one model, and another mechanism can be lower. The energies have no vibrations, tunnelling or temperature.", "known_errors": "Against 10 measured activation energies of H₂'s reaction with dangling bonds and of the H's loss, with zero-point terms, HSE06 was 0.35 eV off on average (16% of their size). That missed our marks, but beat predicting no change between like cases. The others' mean misses were: HISS 0.36 eV (17%), r²SCAN 0.39 eV (18%). At the Si and Ge of a channel, its barriers counted from H₂ in the gas were on average 0.33 eV too low (21%), and its energies to free an H atom 0.48 eV too high (18%). Some of the measured barriers count from H₂ dissolved in the oxide, which could move that first error by 0.1 eV (6%) either way. Those are all in Si, SiGe, SiC or SiO₂, and no other material's, passivant's or step's energy was checked. In 162 cases drawn at random, a wider search from another seed found a top over 0.1 eV lower in r²SCAN for 11, by up to 1.05 eV (65% of its barrier). In 124 cases, VASP's r²SCAN barrier on the same structures differed by 0.01 eV on average (0.9%).", "notes": ["In HSE06 the program warned that an end may lie above its minimum, which would make the barrier from it too low."], "conventions": "The reaction energy is the end's less the start's. Each is this route's own local minimum, with the reactants or the products side by side, and their lowest form can lie well under it. Atoms keep their numbers in the clean stack, but for added ones and the site's own H, which follow those, and z runs across the layers. Each near atom is given in one periodic image, so a bond may cross the cell's edge. An IAO charge is an atom's charge in our DFT code's intrinsic atomic orbitals.", "bonds_in_HSE06": {"broken": ["Si96–O107", "Cl290–H291"], "formed": ["Si96–Cl290", "O107–H291"]}, "barrier_eV": {"HSE06": 0.66, "HISS": 0.73, "r²SCAN": 0.71, "r²SCAN+rVV10": 0.71, "RPBE": 0.69}, "reverse_barrier_eV": {"HSE06": 0.66, "HISS": 0.82, "r²SCAN": 0.65, "r²SCAN+rVV10": 0.66, "RPBE": 0.4}, "reaction_energy_eV": {"HSE06": 0.0, "HISS": -0.09, "r²SCAN": 0.06, "r²SCAN+rVV10": 0.04, "RPBE": 0.29}, "eV over the neutral site alone and HCl in the gas": {"start": {"HSE06": 0.78, "HISS": 0.72, "r²SCAN": 0.55, "r²SCAN+rVV10": 0.25, "RPBE": 1.31}, "top": {"HSE06": 1.44, "HISS": 1.45, "r²SCAN": 1.26, "r²SCAN+rVV10": 0.96, "RPBE": 2.0}, "end": {"HSE06": 0.78, "HISS": 0.63, "r²SCAN": 0.6, "r²SCAN+rVV10": 0.3, "RPBE": 1.6}}, "agreement_of_the_functionals": {"spread_of_the_barrier": "0.07 eV, or 11% of HSE06's barrier", "all_give_the_reaction_energy_one_sign": false}, "paths": {"HSE06": {"distance_along_it_angstrom": [0.0, 1.19, 2.34, 3.77, 4.95, 6.21, 7.47], "uncorrected_energy_eV": [0.0, -0.03, 0.0, 0.66, 0.31, 0.09, 0.0], "lengths_angstrom": {"Si96–O107": [1.68, 1.64, 1.68, 1.97, 2.57, 2.82, 2.91], "Si96–Cl290": [3.39, 3.26, 3.39, 2.6, 2.17, 2.11, 2.08], "O107–H291": [1.62, 2.38, 1.62, 1.02, 0.97, 0.96, 0.96], "Cl290–H291": [1.3, 1.29, 1.3, 1.75, 1.95, 2.19, 2.54]}}, "r²SCAN": {"distance_along_it_angstrom": [0.0, 0.99, 2.04, 3.03, 3.81, 4.78, 5.76], "uncorrected_energy_eV": [0.0, 0.08, 0.71, 0.46, 0.3, 0.13, 0.06], "lengths_angstrom": {"Si96–O107": [1.68, 1.69, 1.98, 2.51, 2.71, 2.83, 2.91], "Si96–Cl290": [3.42, 3.28, 2.58, 2.19, 2.15, 2.11, 2.09], "O107–H291": [1.61, 1.58, 1.03, 0.97, 0.97, 0.96, 0.96], "Cl290–H291": [1.3, 1.31, 1.75, 1.92, 2.05, 2.33, 2.59]}}}, "hydrogen's_vibrations_in_r²SCAN": {"moving_atoms_with_all_others_held": ["H291"], "harmonic_modes_per_cm": {"start": [414, 697, 2519], "top": [619, 1294, 2486], "end": [499, 792, 3731]}, "note": "The top's unstable mode needs atoms that are held here, so it isn't among these, and the top's zero-point term keeps a mode too many.", "zero_point_energy_to_add_eV": {"barrier": {"H": 0.048, "D": 0.034}, "reverse_barrier": {"H": -0.039, "D": -0.027}, "reaction_energy": {"H": 0.086, "D": 0.061}}}, "rates": {"about": "Estimates as (kT/h) exp(−barrier/kT), with any zero-point term above, and with no entropy or tunnelling. They are for atoms that already lie as at that end, so the supply of a reactant isn't in them. A barrier under 0.15 eV has none, nor has a path with no top between its ends, or an end that is held or that lies over a dip. The isotope ratio is from the harmonic partition functions of the modes above. An error of 0.1 eV is a factor of 18 at 125 °C, and of 6 at 400 °C.", "forward at 125 °C": {"log10_per_second": {"HSE06": 4.0, "HISS": 3.1, "r²SCAN": 3.3, "r²SCAN+rVV10": 3.3, "RPBE": 3.6}, "spread_in_decades": 0.9, "rate_over_that_with_D_for_every_moving_H": 0.8}, "forward at 400 °C": {"log10_per_second": {"HSE06": 7.8, "HISS": 7.3, "r²SCAN": 7.5, "r²SCAN+rVV10": 7.5, "RPBE": 7.6}, "spread_in_decades": 0.5, "rate_over_that_with_D_for_every_moving_H": 0.9}, "reverse at 125 °C": {"log10_per_second": {"HSE06": 5.1, "HISS": 3.0, "r²SCAN": 5.2, "r²SCAN+rVV10": 5.1, "RPBE": 8.3}, "spread_in_decades": 5.3, "rate_over_that_with_D_for_every_moving_H": 1.5}, "reverse at 400 °C": {"log10_per_second": {"HSE06": 8.5, "HISS": 7.3, "r²SCAN": 8.6, "r²SCAN+rVV10": 8.5, "RPBE": 10.4}, "spread_in_decades": 3.1, "rate_over_that_with_D_for_every_moving_H": 1.3}}, "electrons_in_HSE06": {"gap of Si₀.₇₅Ge₀.₂₅, eV": 0.91, "start": {"iao_charges": {"Cl290": -0.23, "H291": 0.22, "Si96": 1.06, "O107": -0.88}}, "top": {"iao_charges": {"Cl290": -0.44, "H291": 0.36, "Si96": 0.97, "O107": -0.79}}, "end": {"iao_charges": {"Cl290": -0.28, "H291": 0.41, "Si96": 0.84, "O107": -0.85}}}, "ends_in_HSE06": {"start": [{"atom": "Cl290", "bonds_angstrom": {"H291": 1.297}}, {"atom": "H291", "bonds_angstrom": {"Cl290": 1.297}}, {"atom": "Si96", "bonds_angstrom": {"O99": 1.621, "O107": 1.679, "Si88": 2.341, "Ge87": 2.457}, "bond_angles_degrees": [100.5, 102.0, 105.6, 109.8, 112.4, 125.2]}, {"atom": "O107", "bonds_angstrom": {"Si175": 1.643, "Si96": 1.679}, "bond_angles_degrees": [154.4]}], "end": [{"atom": "Cl290", "bonds_angstrom": {"Si96": 2.082}}, {"atom": "H291", "bonds_angstrom": {"O107": 0.956}}, {"atom": "Si96", "bonds_angstrom": {"O99": 1.639, "Cl290": 2.082, "Ge87": 2.321, "Si88": 2.364}, "bond_angles_degrees": [96.7, 106.3, 107.5, 107.5, 114.0, 123.7]}, {"atom": "O107", "bonds_angstrom": {"H291": 0.956, "Si175": 1.618}, "bond_angles_degrees": [118.8]}]}, "near_atoms_in_HSE06_angstrom": {"start": {"H291": [-0.23, 0.52, -0.03], "O107": [0.19, -1.01, -0.33], "Cl290": [-0.58, 1.76, -0.2], "Si175": [1.09, -1.49, 0.96], "Si96": [-0.5, -1.2, -1.85], "O242": [0.27, -1.19, 2.35], "O205": [2.49, -0.68, 0.96], "O100": [2.48, 1.3, -0.71], "O99": [-1.7, -2.26, -1.54], "O129": [1.36, -3.06, 0.78], "Si275": [3.45, 0.43, 0.27], "O201": [-2.14, 1.26, 2.74], "Ge87": [-1.74, 0.53, -3.07], "O262": [0.33, 2.31, 3.13], "Si88": [0.99, -2.13, -3.4], "H104": [-3.53, 1.89, -0.63], "O289": [-1.42, 3.69, 1.84], "Si138": [-1.27, 2.61, 3.02], "H102": [2.91, -3.09, -1.1], "O105": [-0.7, 4.37, -0.7], "Si93": [-3.72, 1.45, -2.04], "Si95": [-2.97, -3.19, -1.98], "Si91": [2.17, -3.73, -2.21], "O169": [-2.95, -3.17, 2.07], "Si251": [-0.92, 4.83, 0.83], "O106": [-3.71, -3.46, -0.55], "Si217": [1.81, -4.46, 1.45], "O97": [1.04, -4.8, -1.64], "Si160": [-3.49, -4.14, 0.89], "O237": [0.52, -5.45, 1.3]}, "top, those over 0.1 Å from the start": {"H291": [0.0, 0.0, 0.0], "O107": [0.15, -1.0, -0.13], "Cl290": [-0.52, 1.45, -0.83], "Si175": [1.17, -1.55, 1.08], "Si96": [-0.65, -0.9, -1.93], "O242": [0.37, -1.26, 2.47], "O99": [-1.73, -2.05, -1.52], "O201": [-2.04, 1.12, 2.74], "Ge87": [-1.92, 0.58, -3.32], "O262": [0.42, 2.22, 3.18], "Si88": [0.94, -1.97, -3.34], "O289": [-1.28, 3.46, 1.72], "Si138": [-1.18, 2.5, 3.0], "Si93": [-3.78, 1.51, -2.12], "Si95": [-2.93, -3.09, -1.96], "Si91": [2.1, -3.64, -2.2], "O169": [-2.88, -3.25, 2.09], "Si251": [-0.9, 4.71, 0.81], "O106": [-3.59, -3.51, -0.52]}, "end, those over 0.1 Å from the start": {"H291": [-0.81, -1.72, 0.24], "O107": [0.05, -2.12, 0.15], "Cl290": [-0.48, 0.63, -0.66], "Si175": [1.21, -1.73, 1.2], "Si96": [-0.87, -0.69, -2.22], "O242": [0.44, -1.33, 2.59], "O205": [2.26, -0.58, 0.8], "O100": [2.45, 1.51, -0.71], "O99": [-1.92, -1.82, -1.66], "O129": [2.06, -3.08, 1.25], "Si275": [3.31, 0.49, 0.22], "O201": [-1.92, 1.12, 2.76], "Ge87": [-2.08, 0.79, -3.54], "O262": [0.53, 2.18, 3.24], "Si88": [0.8, -1.87, -3.39], "H104": [-3.46, 2.0, -0.81], "O289": [-1.09, 3.49, 1.76], "Si138": [-1.06, 2.49, 3.03], "H102": [2.66, -2.94, -1.03], "O105": [-0.52, 4.21, -0.74], "Si93": [-3.88, 1.62, -2.19], "Si95": [-3.0, -3.01, -1.98], "Si91": [1.94, -3.52, -2.19], "O169": [-2.77, -3.34, 2.09], "Si251": [-0.71, 4.71, 0.78], "O106": [-3.51, -3.47, -0.5], "Si217": [2.06, -4.65, 1.59], "O97": [0.89, -4.68, -1.7], "Si160": [-3.29, -4.28, 0.88], "O237": [0.67, -5.43, 1.21]}}, "other_routes_in_r²SCAN": ["Its top lies 0.08 eV over the given one's, and in it Si96–O107 doesn't change as named."], "run_times": ["r²SCAN relaxation in our DFT code (289 atoms): 197 s on 16 vCPUs (AMD EPYC).", "r²SCAN single point with a search for lower states in our DFT code (289 atoms): 242 s on 32 vCPUs (AMD EPYC).", "sketches of the reaction's routes from a model of springs: 5 s on 2 vCPUs (AMD EPYC).", "searches for saddles and their ends with a learned potential, and not DFT (291 atoms): 60 s on one shared H100.", "r²SCAN single point in our DFT code, 2 runs (291 atoms): 123 to 179 s each on 16 vCPUs (Intel Xeon).", "r²SCAN relaxation of a reaction's end in our DFT code, 4 runs (291 atoms): 317 to 573 s each on 16 vCPUs (AMD EPYC, Intel Xeon).", "r²SCAN elastic band in our DFT code, 2 runs (291 atoms): 1,313 to 1,781 s each on 32 vCPUs (AMD EPYC, Intel Xeon).", "r²SCAN single point with a search for lower states in our DFT code, 3 runs (291 atoms): 21 s each on one H100.", "HSE06 relaxation in our DFT code (289 atoms): 642 s on 32 vCPUs (AMD EPYC).", "HSE06 single point with a search for lower states in our DFT code (289 atoms): 87 s on one H200.", "HSE06 relaxation of a reaction's end in our DFT code, 2 runs (291 atoms): 25 to 42 s each on one H100.", "HSE06 elastic band in our DFT code (291 atoms): 204 s on one H100.", "HSE06 single point with a search for lower states in our DFT code, 3 runs (291 atoms): 82 to 84 s each on one H100.", "HISS single point with a search for lower states in our DFT code, 4 runs (289 to 291 atoms): 102 to 131 s each on one H100.", "RPBE single point with a search for lower states in our DFT code, 3 runs (291 atoms): 14 s each on one H100.", "RPBE single point with a search for lower states in our DFT code (289 atoms): 91 s on 32 vCPUs (AMD EPYC).", "r²SCAN+rVV10 single point with a search for lower states in our DFT code, 3 runs (291 atoms): 16 s each on one H100.", "r²SCAN+rVV10 single point with a search for lower states in our DFT code (289 atoms): 119 s on 32 vCPUs (AMD EPYC).", "r²SCAN displacements of hydrogen in our DFT code, 3 runs (291 atoms): 645 to 947 s each on 16 vCPUs (AMD EPYC, Intel Xeon)."]}